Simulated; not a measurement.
{"formula": "La3Rh2Zn2Si4", "space_group": "Immm", "property": "orbital make-up of the electronic states", "method": {"name": "r²SCAN, with Löwdin's projections of the states", "program": "our DFT code", "known_error": "In our tests on 61 crystals, our DFT code and VASP agreed within 0.05 eV on a centre and 1 point on a share nine times in ten, but another choice of orbitals often changes a share by 10 to 60% of itself, and typically moves a centre by 0.1 eV, or by 0.3 for an early metal's d and 0.7 for a metal's p."}, "notes": ["Our DFT code projects the states on free atoms' orbitals, made orthogonal by Löwdin's method, and our own script averages over energy, so counts and shares are approximate.", "A shell's centre is the mean energy of the middle 80% of its filled states, over all its element's atoms, and its marks are the means around their 10% and 90% points. Its count includes its share of the bonds, so a formally empty shell has one too.", "In our tests against measurement (in arXiv:1505.05245 and arXiv:2007.11150), r²SCAN put the d states of Zn and Cd 1.6 to 3.2 eV too high.", "Energies are from the Fermi level, and states are counted down to −12 eV, or −17 for La 5d, Zn 3d and Si 3p. A shell may have gaps between its marks, so its centre is a mean and needn't be a level. Weight in a distant band can pull a mark far out, and the centre too.", "Densities of states are of both spins, and are converged to about 5%, except beside narrow peaks and in dips. Those at the Fermi level are averaged over about 0.1 eV, so beside a steep edge they take in its tail.", "The rest of the states lies in shells that aren't named, such as most elements' outer s, or in no orbital, as between the atoms. Most metals' empty p shells aren't projected on, so their neighbours' counts and shares take in part of that weight.", "The d shell of La is wide enough to take in part of the neighbours' states, so its weight in the filled states and at the Fermi level can be too high.", "The f shell of La is empty in the free atom, so its count is mixed in from other states, and its weight in the filled states and at the Fermi level depends much on the projection."], "caution": "The crystal's structure or ground state is in some doubt; see the notes after the results.", "values": {"filled_shells": {"La 5d": {"electrons_per_atom": 2.4, "centre_eV": -2.27, "lower_mark_eV": -7.4, "upper_mark_eV": -0.2}, "La 4f": {"electrons_per_atom": 0.2, "centre_eV": -1.96, "lower_mark_eV": -5.7, "upper_mark_eV": -0.2}, "Rh 4d": {"electrons_per_atom": 8.3, "centre_eV": -3.23, "lower_mark_eV": -5.2, "upper_mark_eV": -1.7}, "Zn 3d": {"electrons_per_atom": 9.9, "centre_eV": -7.58, "lower_mark_eV": -8.0, "upper_mark_eV": -7.3}, "Si 3p": {"electrons_per_atom": 3.1, "centre_eV": -3.08, "lower_mark_eV": -6.3, "upper_mark_eV": -0.9}}, "states_at_the_fermi_level_per_eV_per_atom": 0.51, "mean_states_per_eV_per_atom_in_ranges_from_the_fermi_level": {"−1.5 to 0 eV": 0.51, "−0.3 to 0 eV": 0.59, "0 to 0.3 eV": 0.52, "0 to 1.5 eV": 0.44}, "shares_at_the_fermi_level_percent": {"La 5d": 49, "Si 3p": 16, "Rh 4d": 15, "La 4f": 4, "the rest": 16}, "states_at_the_fermi_level_per_eV_per_atom_of_its_element": {"La 5d": 0.91, "La 4f": 0.071, "Rh 4d": 0.41, "Zn 3d": 0.013, "Si 3p": 0.22}}, "structure": {"cell": {"a": 4.154, "b": 4.255, "c": 24.821}, "sites": [["La", "2a", 0, 0, 0], ["La", "4j", 0.5, 0, 0.1484], ["Rh", "4i", 0, 0, 0.2497], ["Zn", "4j", 0.5, 0, 0.4023], ["Si", "4i", 0, 0, 0.4518], ["Si", "4j", 0.5, 0, 0.2999]], "relaxed_in": "r²SCAN", "starting_structure": "a calculated one from the Open Quantum Materials Database"}, "ground_state": {"method": "r²SCAN", "program": "our DFT code", "energy_above_hull_meV_per_atom": 22, "magnetic_order": "ferromagnetic", "kind_of_order_is_decided_in_this_method": false}, "notes_on_the_results": {"notes": ["Within 1.5 eV of the Fermi level the density of states, per eV and atom and averaged over about 0.1 eV, is highest (0.60) at −0.15 eV. Within 1.5 eV of the Fermi level it is lowest (0.28) at +1.30 eV.", "The remaining notes are on the crystal's structure and ground state.", "DFT often gives a metal weak moments that the real one lacks, so this one's may not be real."]}, "run_times": {"this_property": ["Our DFT code, r²SCAN single point with density of states (11 atoms, 9×9×9 k-mesh, 16×16×16 k-mesh for the density of states, spin-polarised): 2.2 min on 16 vCPUs (AMD EPYC)."]}}